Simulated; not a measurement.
{"formula": "CaAl4O7", "space_group": "C2/c", "property": "relaxed structure and ground state", "method": {"name": "LDA", "program": "dft", "in_general": "The crystal is relaxed with density functional theory in a plane-wave PAW code, using LDA, the local density approximation, with spin. DFT starts from a learned potential's guess (PET-MAD or PET-OMat) where that lies near the starting structure, and from the starting structure too where the guess goes far. A few collinear magnetic orders are tried wherever a moment survives, and the relaxation keeps the starting symmetry unless such an order lowers it. All this is at 0 K, for perfectly ordered crystals, without zero-point energy, spin–orbit coupling, a Hubbard U or long-range dispersion forces.", "caveats": ["Its PAW files were made for PBE, and in tests two programs' LDA formation energies typically differed by 0.01 eV per atom, and by 0.02 in oxides."]}, "structure": {"cell": {"a": 12.766, "b": 8.815, "c": 5.383, "beta": 107.3}, "sites": [["Ca", "4e", 0, 0.1885, 0.25], ["Al", "8f", 0.1186, 0.4414, 0.7313], ["Al", "8f", 0.1629, 0.0869, 0.8056], ["O", "4e", 0, 0.4644, 0.25], ["O", "8f", 0.1136, 0.0534, 0.0688], ["O", "8f", 0.1171, 0.2542, 0.6431], ["O", "8f", 0.1929, 0.4431, 0.0727]], "relaxed_in": "LDA", "starting_structure": "a measured one from the Crystallography Open Database", "before_relaxation": {"space_group": "C2/c", "cell": {"a": 12.886, "b": 8.883, "c": 5.442, "beta": 106.9}, "sites": [["Ca", "4e", 0, 0.1894, 0.25], ["Al", "8f", 0.1212, 0.4414, 0.7419], ["Al", "8f", 0.163, 0.0854, 0.8076], ["O", "4e", 0, 0.4714, 0.25], ["O", "8f", 0.1155, 0.0514, 0.0653], ["O", "8f", 0.1183, 0.2535, 0.6483], ["O", "8f", 0.1952, 0.443, 0.0829]]}}, "values": {"volume_Å3_per_atom": 12.05, "density_g_per_cm3": 2.99, "formation_energy_eV_per_atom": -3.366, "band_gap_eV": 4.27, "least_direct_gap_eV": 4.27, "magnetic_order": "none"}, "measured": ["Measured at 295 K: a = 12.886 Å, b = 8.883 Å, c = 5.442 Å and β = 106.90° (Personal communication to COD, 2012; COD 3500014). The relaxed volume is 3.0% smaller. In the measured cell, the relaxed fractional coordinates put every atom within 0.07 Å of its measured place."], "notes_on_the_results": {"notes": ["Relaxed CaAl₄O₇: space group C2/c, 24 atoms in the primitive cell, 12.05 Å³ per atom, 2.99 g/cm³", "Neighbours: Ca has 7 O (5 at 2.27 to 2.43 and 2 at 2.85 Å). Al1 and Al2 have 4 O at 1.72 to 1.80 Å [AlO₄ tetrahedron, angles 98 to 122°]. O1 and O3 have 2 Al at 1.72 to 1.76 Å (124 to 135° apart) and 1 Ca at 2.27 to 2.43 Å. O2 has 2 Al at 1.74 and 1.75 Å (125° apart) and 2 Ca at 2.31 and 2.85 Å. O4 has 3 Al (1 at 1.77, 1 at 1.78 and 1 at 1.80 Å). The shortest Al–Al distance is 2.88 Å and Ca–Al 3.15 Å.", "Formation energy: −3.366 eV per atom, from fcc Ca (space group Fm-3m), fcc Al (space group Fm-3m) and O₂ molecules.", "Magnetism: no moments survive from a start with parallel spins.", "Band gap (LDA): 4.27 eV, direct, at Γ."]}, "run_times": {"this_calculation": ["LDA single point, 2 runs (24 atoms): 9 s (36 k-points, spin-polarised) and 12 s (135 k-points) on 4 vCPUs (AMD EPYC).", "LDA relaxation (24 atoms, 36 k-points, 6 steps): 5 s on 16 vCPUs (AMD EPYC).", "LDA single point with band energies (24 atoms, 36 k-points, bands at 78 k-points): 5 s on 16 vCPUs (AMD EPYC).", "LDA single point with band energies (24 atoms, 36 k-points, bands at 5 k-points): 6 s on 4 vCPUs (AMD EPYC).", "Together these used 4.5 vCPU-minutes."]}}